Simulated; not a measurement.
{"formula": "LaAl2", "space_group": "Fd-3m", "property": "relaxed structure and ground state", "method": {"name": "BEEF-vdW", "program": "VASP 6.6.1", "in_general": "The crystal is relaxed with density functional theory in VASP, a plane-wave PAW code, using BEEF-vdW, a nonlocal van der Waals functional that was trained on molecules, solids and surfaces, with spin. DFT starts from a learned potential's guess (PET-MAD or PET-OMat) where that lies near the starting structure, and from the starting structure too where the guess goes far. A few collinear magnetic orders are tried wherever a moment survives, and the relaxation keeps the starting symmetry unless such an order lowers it. All this is at 0 K, for perfectly ordered crystals, without zero-point energy, spin–orbit coupling or a Hubbard U. VASP gives the energies, forces and stresses, and our own optimiser moves the atoms and the cell, with the stress corrected for the finite cutoff."}, "values": {"volume_Å3_per_atom": 22.45, "density_g_per_cm3": 4.76, "formation_energy_eV_per_atom": -0.503, "band_gap_eV": 0.0, "magnetic_order": "none"}, "structure": {"origin_choice": 2, "cell": {"a": 8.137}, "sites": [["La", "8a", 0.125, 0.125, 0.125], ["Al", "16d", 0.5, 0.5, 0.5]], "relaxed_in": "BEEF-vdW", "starting_structure": "a calculated one from the Materials Project", "before_relaxation": {"space_group": "Fd-3m", "origin_choice": 2, "cell": {"a": 8.129}, "sites": [["La", "8a", 0.125, 0.125, 0.125], ["Al", "16d", 0.5, 0.5, 0.5]]}}, "notes_on_the_results": {"notes": ["Relaxed LaAl₂: space group Fd-3m, 6 atoms in the primitive cell, 22.45 Å³ per atom, 4.76 g/cm³", "Neighbours: La has 12 Al at 3.37 Å and 4 La at 3.52 Å. Al has 6 Al at 2.88 Å and 6 La at 3.37 Å [icosahedron].", "Formation energy: −0.503 eV per atom, from double hcp La (space group P6_3/mmc) and fcc Al (space group Fm-3m).", "Magnetism: no moments. No lower state came from starting with parallel spins.", "Band gap (BEEF-vdW): none, so it is a metal. The density of states at the Fermi level, averaged over about 0.1 eV, is 0.68 per eV per atom."]}, "run_times": {"this_calculation": ["VASP, BEEF-vdW single point, 4 runs (6 atoms): from 22 s (4×4×4 k-mesh, spin-polarised, light settings) to 36 s (7×7×7 k-mesh) on 16 vCPUs, summing to 2.0 min.", "The learned potential PET-OMat, finite-difference Hessian to precondition DFT's relaxation (6 atoms): 8 s on 4 vCPUs (Intel Xeon).", "VASP, BEEF-vdW relaxation (6 atoms, 5×5×5 k-mesh, 4 steps): 3.4 min on 16 vCPUs (AMD EPYC).", "VASP, BEEF-vdW single point with band energies (6 atoms, 7×7×7 k-mesh, bands at 47 k-points): 44 s on 16 vCPUs (AMD EPYC).", "Together these used 98 vCPU-minutes."]}}